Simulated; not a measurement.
{"formula": "Y2MnInC", "space_group": "P4/mmm", "property": "electric field gradients and quadrupole couplings", "method": {"name": "r²SCAN", "program": "dft", "known_error": "In our tests on 74 crystals, none a known magnet or with a U, 83 quadrupole couplings lay typically 10% from the measured ones, but small ones can be far off, and in four salts with nearly degenerate d orbitals Fe's Mössbauer splittings were mostly 1.6 to 3 times too large."}, "notes": ["The gradients are for atoms at rest. Vzz is the tensor's principal value of largest size. A coupling is the size of eQVzz/h, for the isotope's tabulated quadrupole moment Q (Stone, IAEA, INDC(NDS)-0833, 2021).", "Spin–orbit coupling is left out, which can move the gradients at and beside In. In our tests it moved some heavy elements' by next to nothing, and Bi's in Bi₂Se₃ by over half.", "The gradients are those of the magnetic state, whose order, uneven filling of the orbitals or slight distortion can give a site a gradient or an asymmetry that the structure's symmetry forbids. Where it makes a site's atoms differ, the largest is given. An NQR line leaves out the hyperfine field of that order, which would split it.", "The remaining notes are on the crystal's structure and ground state.", "r²SCAN can give a metal moments that are too large, or that the real one lacks, and can choose the wrong order."], "caution": "Some of these results are doubtful; see the notes after them.", "structure": {"cell": {"a": 5, "c": 4.038}, "sites": [["Y", "2e", 0, 0.5, 0.5], ["Mn", "1a", 0, 0, 0], ["In", "1c", 0.5, 0.5, 0], ["C", "1b", 0, 0, 0.5]], "relaxed_in": "r²SCAN", "starting_structure": "a calculated one from the Alexandria database"}, "values": {"sites": {"Y": {"Vzz_1e21_V_per_m2": -15.6, "asymmetry": 0.17}, "Mn": {"Vzz_1e21_V_per_m2": -14.6, "asymmetry": 0.0, "isotope": "55Mn", "quadrupole_coupling_size_MHz": 116, "highest_NQR_line_MHz": 34.9}, "In": {"Vzz_1e21_V_per_m2": -2.79, "asymmetry": 0.0, "Vzz_axis": "along c", "isotope": "115In", "quadrupole_coupling_size_MHz": 52.2, "highest_NQR_line_MHz": 8.69}, "C": {"Vzz_1e21_V_per_m2": -0.36, "asymmetry": 0.0}}}, "ground_state": {"method": "r²SCAN", "program": "dft", "energy_above_hull_meV_per_atom": 0, "magnetic_order": "antiferromagnetic"}, "notes_on_the_results": {"notes": ["At In, a coarser mesh of k-points changes the gradient by 11%.", "By Löwdin's projections, In's p orbital along the axis of Vzz holds 0.84 electrons, and the two across it 0.92 each on average. These counts move charge from anions to cations, so they compare only between sites with like neighbours, and to about 0.03 electron. In our tests an imbalance of under 0.2 electron followed the gradient poorly.", "At Y, Mn and C, a coarser mesh of k-points may change the gradient by up to a quarter, or by 0.04 × 10²¹ V/m² where it is small."]}, "run_times": {"this_property": ["r²SCAN single point with electric field gradients, 2 runs (10 atoms, spin-polarised): 25 s (968 k-points) and 36 s (1,960 k-points) on 16 vCPUs (Intel Xeon).", "r²SCAN single point (10 atoms, 432 k-points, spin-polarised): 16 s on 16 vCPUs (Intel Xeon).", "Together these used 21 vCPU-minutes."]}}